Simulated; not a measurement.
{"formula": "Gd4N2Se2S", "space_group": "C2/m", "property": "relaxed structure and formation energy", "method": {"name": "r²SCAN", "program": "dft", "known_error": "On compounds other than oxides and halides in our tests, it missed measured formation enthalpies by 0.06 eV per atom and volumes by 1.6% on average. Its competing phases and elements may have used any of our builds. Put on one zero, their energies agreed within 0.13 meV per atom in nine of ten, but about one magnetic run in fifty ended in another state."}, "notes": ["A learned potential took the relaxation's first steps, and DFT finished it. No distortion of lower symmetry was looked for, except any that an order of spins or orbitals brings, so the crystal may be unstable against one.", "The hull is built from a list of measured and predicted phases of these elements, in the same method. Most of those were relaxed by a learned potential and then loosely by DFT, which in a few left the potential's cell as it was.", "A label such as Gd1 counts that element's sites, in the structure's order.", "Our list of phases has no other structure of this formula, so none was compared.", "The gap in r²SCAN is typically 20 to 30% too narrow, by our tests.", "r²SCAN can choose the wrong magnetic order, or give one to a crystal that really has none."], "values": {"formation_energy_eV_per_atom": -2.1, "energy_above_hull_meV_per_atom": 0, "cohesive_energy_eV_per_atom": 5.84, "band_gap_eV": 1.69, "gap_is_direct": false, "least_direct_gap_eV": 1.73, "density_g_per_cm3": 6.81, "volume_Å3_per_atom": 22.95, "magnetic_order": "antiferromagnetic", "kind_of_order_is_decided_in_this_method": true, "net_moment_μB_per_formula_unit": 0.0, "dimensions_of_bonding": 3, "is_polar": false, "nearest_neighbours_Å": {"Gd–N": 2.16, "Gd–S": 2.85, "Gd–Se": 2.87}, "neighbours": {"Gd1": "3 N (1 at 2.26 and 2 at 2.36 Å), 1 S at 2.94 Å and 2 Se at 3.05 Å", "Gd2": "1 N at 2.16 Å, 2 S at 2.85 Å and 3 Se (2 at 2.87 and 1 at 3.18 Å) [GdNS₂Se₃ octahedron, uneven bonds, angles 84 to 104°]", "N": "4 Gd (1 at 2.16, 1 at 2.26 and 2 at 2.36 Å)", "Se": "5 Gd (2 at 2.87, 2 at 3.05 and 1 at 3.18 Å)", "S": "6 Gd (4 at 2.85 and 2 at 2.94 Å)"}, "shortest_distances_of_other_pairs_Å": {"Gd–Gd": 3.45}, "lowest_mixture_of_other_formulas": [{"formula": "Gd4N2Se3", "space_group": "C2/m", "share_of_atoms": 0.667, "formation_energy_eV_per_atom": -2.049, "structure_is_by_analogy": true}, {"formula": "Gd4N2S3", "space_group": "C2/m", "share_of_atoms": 0.333, "formation_energy_eV_per_atom": -2.164, "structure_is_by_analogy": true}], "energy_above_that_mixture_meV_per_atom": -12}, "structure": {"cell": {"a": 13.396, "b": 3.95, "c": 10.244, "beta": 130.36}, "sites": [["Gd", "4i", 0.2451, 0, 0.3578], ["Gd", "4i", 0.4415, 0, 0.1421], ["N", "4i", 0.3512, 0, 0.6408], ["Se", "4i", 0.1613, 0, 0.7697], ["S", "2a", 0, 0, 0]], "relaxed_in": "r²SCAN", "before_relaxation": {"source": "a calculated one, made by putting other elements into a structure from the Materials Project or the Crystallography Open Database and relaxing it with the learned potential PET-OMat", "space_group": "C2/m", "cell": {"a": 13.475, "b": 3.956, "c": 10.231, "beta": 130.08}, "sites": [["Gd", "4i", 0.2436, 0, 0.3556], ["Gd", "4i", 0.4421, 0, 0.1436], ["N", "4i", 0.351, 0, 0.6399], ["Se", "4i", 0.1648, 0, 0.7747], ["S", "2a", 0, 0, 0]]}}, "notes_on_the_results": {"notes": ["Through its 3 N, 2 Se and 1 S, Gd1 shares edges with 9 Gd, and corners with 4 Gd (Gd–N/S/Se–Gd 130 to 180°). Through its 1 N, 3 Se and 2 S, Gd2 shares edges with 10 Gd, and corners with 5 Gd (Gd–N/S/Se–Gd 130 to 180°).", "The formation energy is relative to ferromagnetic hcp Gd, N₂ molecules, trigonal Se and orthorhombic S₈.", "The relaxed crystal is itself among the listed phases, one from our own calculations.", "The band gap is indirect, from the zone-boundary point k = (1, 0, −0.5) to a point near k = (0.81, 0, 0.08). The least direct gap lies at the zone-boundary point k = (1, 0, −0.5). Here k is in the reciprocal axes of the conventional cell."]}, "run_times": {"relaxation_and_ground_state": ["r²SCAN single point, 21 runs (spin-polarised): from 14 s to 31 s (both of those: 18 atoms, 24 k-points, light settings) on 4 vCPUs, summing to 7.8 min.", "r²SCAN single point, 11 runs (spin-polarised): from 5 s (18 atoms, 30 k-points, light settings) to 28 s (9 atoms, 180 k-points) on 16 vCPUs, summing to 2.2 min.", "r²SCAN relaxation (9 atoms, 48 k-points, spin-polarised, 6 steps): 21 s on 16 vCPUs (Intel Xeon).", "r²SCAN single point with band energies, 3 runs (9 atoms, 180 k-points, spin-polarised): from 12 s (bands at 25 k-points) to 37 s (bands at 115 k-points) on 16 vCPUs, summing to 68 s.", "Together these used 90 vCPU-minutes."]}}